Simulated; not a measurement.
{"formula": "C19H14NP", "space_group": "P-1", "property": "band gap", "method": {"name": "HSE06, without phonons or spin–orbit coupling, but for the values that name the coupling", "program": "dft", "known_error": ""}, "notes": ["Coordinates of k are in the reciprocal axes of the conventional cell."], "structure": {"cell": {"a": 8.294, "b": 9.896, "c": 10.26, "alpha": 107.15, "beta": 103.63, "gamma": 108.66}, "sites": [["C", "2i", 0.0109, 0.207, -0.0023], ["C", "2i", 0.0374, 0.5801, 0.383], ["C", "2i", 0.0411, 0.7174, 0.4727], ["C", "2i", 0.0722, 0.3378, 0.9671], ["C", "2i", 0.1045, 0.2083, 0.1304], ["C", "2i", 0.1161, 0.1251, 0.445], ["C", "2i", 0.122, 0.2655, 0.5405], ["C", "2i", 0.1275, 0.5381, 0.7215], ["C", "2i", 0.2259, 0.4708, 0.069], ["C", "2i", 0.2574, 0.341, 0.2326], ["C", "2i", 0.2908, 0.3843, 0.646], ["C", "2i", 0.2899, 0.5203, 0.7361], ["C", "2i", 0.3199, 0.4738, 0.2029], ["C", "2i", 0.3451, 0.0628, 0.8588], ["C", "2i", 0.3635, 0.1807, 0.8085], ["C", "2i", 0.4304, 0.9644, 0.8224], ["C", "2i", 0.4444, 0.8963, 0.3129], ["C", "2i", 0.464, 0.0149, 0.2631], ["C", "2i", 0.4688, 0.2019, 0.7219], ["H", "2i", 0.0002, 0.336, 0.8632], ["H", "2i", 0.0572, 0.1074, 0.1562], ["H", "2i", 0.11, 0.895, 0.082], ["H", "2i", 0.1288, 0.6446, 0.7924], ["H", "2i", 0.163, 0.565, 0.3958], ["H", "2i", 0.1684, 0.8114, 0.5538], ["H", "2i", 0.2714, 0.573, 0.0447], ["H", "2i", 0.2635, 0.0478, 0.9263], ["H", "2i", 0.2941, 0.2549, 0.8359], ["H", "2i", 0.3279, 0.3426, 0.3373], ["H", "2i", 0.362, 0.8815, 0.3799], ["H", "2i", 0.4174, 0.6125, 0.8192], ["H", "2i", 0.3981, 0.0914, 0.2931], ["H", "2i", 0.4147, 0.872, 0.861], ["P", "2i", 0.4958, 0.351, 0.6477], ["N", "2i", 0.1106, 0.0114, 0.3654]], "relaxed_in": "r²SCAN+rVV10", "starting_structure": "a measured one from the Crystallography Open Database"}, "values": {"band_gap_eV": 3.68, "gap_type": "indirect, but nearly direct", "valence_top_at": "zone-boundary point k = (0, 0.5, −0.5)", "conduction_bottom_at": "zone-boundary point k = (0, 0, 0.5)", "least_direct_gap_eV": 3.69, "least_direct_gap_at": "Γ", "band_gap_with_spin_orbit_eV": 3.68}, "ground_state": {"method": "r²SCAN+rVV10", "program": "dft", "energy_above_hull_meV_per_atom": 214, "band_gap_eV": 2.92, "magnetic_order": "none"}, "notes_on_the_results": {"notes": ["Spin–orbit coupling doesn't change the gap in r²SCAN on this structure, and so is taken not to change HSE06's.", "The remaining notes are on the crystal's structure and ground state.", "Its volume ends 5% smaller than in the measured structure from which it began. The calculation leaves out thermal and zero-point expansion."]}, "run_times": {"this_property": ["HSE06 single point with band energies (70 atoms, 12 k-points, bands at 4 k-points): 39 s on 32 vCPUs (Intel Xeon).", "r²SCAN single point, 2 runs (70 atoms): 9 s (18 k-points) and 43 s (80 k-points) on 16 vCPUs (Intel Xeon).", "r²SCAN single point with band energies, 2 runs (70 atoms, 18 k-points): 25 s (bands at 21 k-points) and 41 s (bands at 68 k-points) on 16 vCPUs (Intel Xeon).", "r²SCAN+SOC single point with band energies (70 atoms, 18 k-points, with a search for the band edges over many further k-points): 42 s on 16 vCPUs (Intel Xeon).", "Together these used 63 vCPU-minutes.", "Of these, the runs added for a study of the band edges with spin–orbit coupling (methods run: r²SCAN, r²SCAN+SOC) used 43 vCPU-minutes.", "A calculation may also rest on runs that weren't added for it."]}}